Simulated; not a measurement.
{"formula": "Ti6C4As", "space_group": "Cmcm", "property": "optical response and colour of a metal", "method": {"name": "r²SCAN", "program": "dft", "known_error": "In our tests on 21 metals, its reflectance near 633 nm missed the measured one by 4 percentage points in the median, but by 19 to 28 in copper, TiN and AuAl₂, and in an earlier test by 38 in VN."}, "notes": ["The spectrum is that of independent particles, without local fields or spin–orbit coupling. The free electrons' damping isn't calculated, but taken as 0.1 eV. The transitions between bands are smeared by 0.1 eV, and their lifetimes, which would smooth peaks and dips, are left out.", "A reflectance is a flat surface's at normal incidence, and the colour is that of its mirror reflection in daylight. They and ε are means over polarisations. The film is free-standing and has that mean ε, and the sunlight is AM1.5G. The sphere is far smaller than the wavelength, and a value for a range is a mean over photon energy.", "The lowest plasmon is taken as the first energy at which ε₁ rises through zero with an ε₂ under 2, or under 5 if that zero is sharp. The strongest peak of energy loss can lie far higher. Over 8 eV ε₁ often grazes zero, so the plasmon can be many eV wide, and another zero could have counted. Its energy hasn't been tested against measurement."], "structure": {"cell": {"a": 3.165, "b": 10.261, "c": 16.1}, "sites": [["Ti", "4a", 0, 0, 0], ["Ti", "4c", 0, 0.1478, 0.25], ["Ti", "8f", 0, 0.2744, 0.5771], ["Ti", "8f", 0, 0.4641, 0.1497], ["C", "8f", 0, 0.0913, 0.123], ["C", "8f", 0, 0.3612, 0.0404], ["As", "4c", 0, 0.8377, 0.25]], "relaxed_in": "r²SCAN", "starting_structure": "a calculated one from the Alexandria database"}, "values": {"unscreened_plasma_energy_of_free_electrons_eV": 2.42, "least_unscreened_plasma_energy_over_polarisations_eV": 1.63, "polarisation_of_plasmon_and_onset": "along a", "lowest_plasmon_eV": 21.23, "interband_onset_eV": null, "reflectance_percent": {"450 nm": 47, "550 nm": 47, "633 nm": 47, "650 nm": 48}, "permittivity_at_633_nm": {"ε1": 7.0, "ε2": 18}, "interband_ε2": {"0.5 eV": 52, "0.75 eV": 42, "1 eV": 32, "1.25 eV": 23, "1.5 eV": 19, "2 eV": 18, "3 eV": 16, "5 eV": 10}, "colour_CIELAB": {"L*": 74, "a*": 1, "b*": 0, "C*": 1}, "sunlight_absorbed_by_an_opaque_piece_percent": 49, "daylight_through_a_10_nm_film_percent": 25, "width_of_hyperbolic_range_eV": 0.0, "absorption_of_a_small_sphere_in_water_um2_per_um3": {"400 to 700 nm": 12, "700 to 1350 nm": 5.7}, "mean_interband_ε2_from_800_to_2500_nm": 32}, "ground_state": {"method": "r²SCAN", "program": "dft", "energy_above_hull_meV_per_atom": 0, "magnetic_order": "none"}, "notes_on_the_results": {"notes": ["The free electrons' plasma energy is 2.42 eV (2.8 along a, 2.7 along b and 1.6 along c). The plasmon is given for light polarised along a, where the crystal conducts best. That polarisation's ε₁ first rises through zero at 0.56 eV, but with an ε₂ of 45 that is too damped to count as a plasmon. The lowest zero that is sharp, or has little loss, is the plasmon at 21.23 eV.", "For light polarised along a, the ε₂ of the transitions between bands is already over 1 at 0.3 eV, the lowest energy that is looked at, so no onset is given. A clear window, in which it stays under 1 just above the plasmon, is looked for only where the plasmon lies under 5 eV.", "At 633 nm, depending on the polarisation, it reflects 46% along a, 49% along b and 48% along c, a contrast of 3 points.", "The absorption of a small sphere of it in water has no strong, clear peak between 0.5 and 5 eV, but rises to 45 μm² per μm³ by 5 eV. The sphere's plasmon needs ε₁ near −3.5 and a small ε₂.", "From 4.70 eV to 5.20 eV, ε₁ is negative for one polarisation and positive for another, and that is the widest of several such stretches. But to count as hyperbolic it has to be larger in size than ε₂ in both, and no such range is 0.05 eV wide. Within that stretch it comes nearest at 5.12 eV, where ε is 0.53 + 10i along a, −0.30 + 9.5i along b and 0.49 + 10i along c."]}, "run_times": {"this_property": ["r²SCAN single point with independent-particle optics (22 atoms, 300 k-points, 248 bands, k·p interpolation between the k-points): 92 s on 16 vCPUs (AMD EPYC)."]}}